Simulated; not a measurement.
{"material": "amorphous SiO₂/largely crystalline HfO₂ with an oxide layer of 50% Li and 50% Sc", "family": "dipole layers between amorphous silica and largely crystalline hafnia", "design": {"dopant": "Sc", "codopant": "Li", "share": 50}, "added_cations_1e14_per_cm2": {"Li": 3.63, "Sc": 3.63}, "method": "Learned potentials made this structure. NEP89 quenched the two films, and PET-MAD relaxed them, and then, with every mass set to 25 u, melted the middle of the stack at 5000 K, held it at 3200 K for 4.5 ps, cooled it to 1400 K in 9 ps and then to 100 K, and relaxed it. r²SCAN at 500 eV (PAW, Γ point, dipole correction) then relaxed it for up to 12 steps, towards 0.12 eV/Å. Atoms tagged 0 stayed where the potentials put them, and those tagged 2 moved as one body. The undoped stacks' and crystalline oxides' values were calculated beforehand in the DFT code, with the same PAW files. A threshold shift is the vacuum step of a blank, which is the same stack with a layer of HfO₂, less this stack's.", "check_against_measurements": "This method missed its check: for six elements, differences between mean shifts were 0.32 V off, where 0.25 was allowed and predicting no change gives 0.44. That supports a large change's direction, and not its size. The other quantities are unchecked. No measured shift was compared for Li. Measured with Sc alone, in other stacks: −0.05 V for a whole film of its oxide, with fixed charge taken out (Adachi et al., ECS Transactions 11(4), 157, 2007).", "limits": "There is no silicon channel, gate metal or fixed charge, and the layer was put at the interface by hand. The potentials have no explicit long-range electrostatics. PET-MAD's energies favour large dipoles more than r²SCAN's do, so it probably exaggerates differences between layers. The slab's free faces can set its gap. The melt's height is fixed by an assumed volume for each oxide, which the added thickness mostly repeats.", "note": "This is one small glass. Its step scatters from glass to glass by 0.6 to 1.2 V, depending on the layer, so only the mean of many is a prediction. A state's shares are as the DFT code divides it among the atoms, and another division would give other shares.", "zero_of_the_shifts": "The blank only adds HfO₂ to HfO₂, which should shift nothing, yet its vacuum step lies 0.26 ± 0.05 V from that of the stack with no layer, for an unknown cause. So the zero of these shifts is unsure by about that much, and those from the blank were mostly more negative than the measured ones.", "threshold_shift_of_all_cells_V": {"mean": -0.654, "standard_error": 0.082, "cells": 128, "mean_from_the_stack_with_no_layer": -0.389}, "r2SCAN": {"vacuum_step_hafnia_less_silica_eV": -0.497, "slab_gap_eV": 4.361, "highest_filled_state_shares": {"O": 0.95, "Si": 0.0, "Hf": 0.05, "Li": 0.0, "Sc": 0.0}, "lowest_empty_state_shares": {"O": 0.44, "Si": 0.02, "Hf": 0.37, "Li": 0.02, "Sc": 0.15}, "threshold_shift_V": -1.125, "largest_force_left_eV_per_angstrom": 0.118, "dopants": {"Li": {"effective_coordination_number": 3.26, "oxygen_bond_angstrom": 1.96, "share_of_its_oxygens_on_Si": 0.53, "share_of_its_oxygens_on_Hf": 0.53}, "Sc": {"effective_coordination_number": 4.36, "oxygen_bond_angstrom": 2.017, "share_of_its_oxygens_on_Si": 0.35, "share_of_its_oxygens_on_Hf": 0.71}}, "Si_O_Si_bridges": 43, "oxygens_on_one_Si": 10, "O_O_bonds": 0}, "structure_from_the_learned_potentials": {"cell_angstrom": [10.5, 10.5, 28.0], "elements": "O Si O Si O O O Si Si Si Si O O O O O O O Si O O O O O O O O Si Si O O O Si Si Si Si O O O O O Si O Si Si O O Si O O O Si Si Si O O Si O O O O O O O O O O Si Si O O Si O O O O Hf O Hf O Hf O O O O O O O Hf O O O O Hf O Hf Hf Hf Hf Hf O O O O O O O O Hf Hf O O O O O O O O Hf Hf O O Hf O Hf O O Hf O Hf O Hf O O Hf O Hf O Hf Hf O Hf O O O Li Sc O O Li O Sc Sc O O Li Li Sc O O", "tags": "1110001101110111100011001101110100101100111100011110000000010000010000011221121111111212211212212211222212111121112221121222222221121121221211221111111111111111", "positions_angstrom": [[1.536, 2.892, 14.958], [3.411, 3.256, 11.223], [6.701, 2.676, 9.962], [8.991, 2.382, 6.451], [5.299, 9.043, 7.35], [9.316, 6.219, 5.365], [4.899, 3.924, 11.218], [8.549, 0.472, 11.906], [4.609, 7.704, 7.933], [2.031, 7.455, 12.545], [6.794, 9.543, 13.921], [1.792, 9.09, 12.684], [9.418, 9.768, 7.712], [1.644, 10.447, 10.415], [7.02, 5.268, 9.702], [0.576, 6.833, 12.093], [4.101, 5.599, 9.473], [3.86, 3.095, 8.238], [1.38, 1.75, 6.81], [6.755, 5.609, 5.357], [2.992, 3.313, 12.819], [4.774, 7.988, 9.511], [10.026, 8.776, 5.364], [5.055, 3.831, 6.098], [8.338, 1.744, 12.851], [8.441, 0.836, 10.288], [8.08, 2.36, 7.805], [4.367, 6.803, 10.558], [2.182, 2.11, 13.732], [8.471, 7.336, 11.649], [10.437, 7.407, 7.563], [6.565, 7.961, 14.113], [5.292, 5.45, 6.031], [2.692, 6.386, 6.382], [2.65, 0.865, 9.54], [8.342, 5.941, 8.991], [7.278, 4.406, 12.081], [9.662, 5.786, 9.943], [0.071, 2.704, 6.723], [8.96, 0.892, 5.746], [2.384, 3.987, 10.174], [1.067, 10.348, 11.94], [3.31, 1.14, 14.292], [9.908, 7.059, 11.004], [9.948, 10.167, 6.214], [8.339, 5.241, 7.55], [8.464, 3.611, 5.532], [7.522, 1.548, 9.136], [7.427, 9.876, 12.41], [2.718, 6.797, 13.838], [5.308, 10.133, 13.884], [4.161, 2.634, 6.716], [5.199, 0.071, 7.865], [8.218, 5.172, 5.931], [0.951, 0.298, 6.212], [2.693, 2.35, 6.044], [10.4, 7.28, 5.932], [2.547, 5.174, 7.475], [3.906, 0.121, 8.843], [10.311, 8.342, 10.009], [8.208, 7.57, 8.832], [5.4, 6.366, 7.398], [3.919, 6.022, 5.348], [6.625, 0.3, 8.573], [1.715, 1.569, 8.373], [3.414, 1.733, 10.715], [4.995, 1.237, 6.739], [9.597, 8.398, 8.562], [3.162, 4.442, 8.803], [3.12, 7.67, 7.276], [1.366, 6.71, 5.53], [6.474, 4.096, 10.704], [4.051, 4.892, 16.24], [1.817, 9.695, 22.648], [1.818, 6.197, 22.652], [5.75, 2.797, 14.109], [3.934, 4.589, 18.347], [1.815, 2.695, 22.648], [6.791, 6.485, 15.858], [8.777, 5.866, 17.537], [9.667, 5.199, 15.524], [5.351, 6.102, 18.959], [7.519, 4.406, 15.693], [8.324, 9.622, 18.697], [4.947, 7.64, 16.478], [4.222, 4.448, 20.639], [0.221, 6.388, 19.081], [9.471, 4.453, 20.638], [2.967, 7.946, 22.224], [3.047, 9.45, 18.528], [1.024, 5.842, 15.873], [9.475, 7.945, 20.639], [2.984, 7.166, 11.266], [2.964, 0.946, 22.221], [6.742, 0.948, 20.835], [1.374, 9.687, 17.346], [0.381, 9.695, 21.119], [5.632, 6.197, 21.123], [4.403, 7.858, 18.442], [9.274, 7.75, 18.354], [9.468, 0.952, 20.636], [1.497, 4.448, 20.834], [9.508, 9.699, 22.587], [9.506, 2.7, 22.588], [7.669, 10.039, 15.202], [9.51, 6.197, 22.594], [0.304, 9.744, 19.056], [2.942, 6.565, 17.997], [9.432, 0.837, 18.576], [6.983, 10.019, 17.201], [6.746, 4.449, 20.833], [9.91, 3.58, 16.791], [2.107, 3.885, 18.056], [9.492, 4.181, 13.884], [4.218, 0.947, 20.638], [7.069, 6.197, 22.652], [4.259, 9.698, 22.596], [4.816, 2.734, 18.706], [1.175, 2.558, 16.907], [8.213, 0.948, 22.22], [2.596, 1.039, 17.185], [4.259, 6.195, 22.592], [8.218, 7.946, 22.223], [1.502, 7.947, 20.832], [2.964, 4.445, 22.222], [7.065, 2.699, 22.65], [6.749, 7.946, 20.834], [5.628, 2.698, 21.122], [7.068, 9.696, 22.649], [4.172, 0.77, 18.451], [0.056, 2.563, 19.004], [5.63, 9.696, 21.123], [10.362, 8.39, 16.855], [5.144, 0.325, 16.713], [0.379, 2.698, 21.119], [2.478, 8.758, 15.876], [8.216, 4.448, 22.222], [1.493, 0.946, 20.832], [7.683, 3.384, 13.779], [0.381, 6.198, 21.123], [5.578, 9.706, 18.921], [2.762, 6.68, 15.916], [4.224, 7.953, 20.641], [4.255, 2.697, 22.591], [0.102, 0.759, 16.895], [9.024, 8.476, 15.471], [3.947, 10.076, 15.301], [7.53, 8.018, 17.036], [5.64, 6.771, 11.511], [6.934, 8.12, 10.534], [1.291, 1.282, 12.683], [10.1, 4.626, 18.579], [4.52, 4.231, 14.376], [7.786, 1.358, 17.576], [9.966, 10.19, 12.031], [4.97, 1.324, 13.397], [7.863, 3.109, 16.96], [7.102, 6.513, 12.841], [8.508, 6.7, 14.797], [5.838, 5.599, 14.189]]}, "structure_after_r2SCAN": {"cell_angstrom": [10.5, 10.5, 28.0], "elements": "O Si O Si O O O Si Si Si Si O O O O O O O Si O O O O O O O O Si Si O O O Si Si Si Si O O O O O Si O Si Si O O Si O O O Si Si Si O O Si O O O O O O O O O O Si Si O O Si O O O O Hf O Hf O Hf O O O O O O O Hf O O O O Hf O Hf Hf Hf Hf Hf O O O O O O O O Hf Hf O O O O O O O O Hf Hf O O Hf O Hf O O Hf O Hf O Hf O O Hf O Hf O Hf Hf O Hf O O O Li Sc O O Li O Sc Sc O O Li Li Sc O O", "tags": "1110001101110111100011001101110100101100111100011110000000010000010000011221121111111212211212212211222212111121112221121222222221121121221211221111111111111111", "positions_angstrom": [[1.268, 2.71, 14.888], [3.325, 3.272, 11.196], [6.636, 2.648, 9.922], [8.991, 2.382, 6.451], [5.299, 9.043, 7.35], [9.316, 6.219, 5.365], [4.83, 3.9, 11.19], [8.553, 0.323, 11.803], [4.609, 7.704, 7.933], [2.055, 7.41, 12.453], [6.621, 9.475, 13.725], [1.813, 9.046, 12.665], [9.418, 9.768, 7.712], [1.643, 10.372, 10.365], [6.988, 5.254, 9.639], [0.584, 6.794, 12.068], [4.122, 5.577, 9.454], [3.86, 3.095, 8.238], [1.38, 1.75, 6.81], [6.755, 5.609, 5.357], [2.817, 3.361, 12.758], [4.81, 7.97, 9.504], [10.026, 8.776, 5.364], [5.055, 3.831, 6.098], [8.5, 1.515, 12.839], [8.476, 0.838, 10.232], [8.08, 2.36, 7.805], [4.375, 6.786, 10.539], [2.043, 2.111, 13.642], [8.468, 7.272, 11.659], [10.437, 7.407, 7.563], [6.622, 7.901, 13.93], [5.292, 5.45, 6.031], [2.692, 6.386, 6.382], [2.633, 0.839, 9.532], [8.342, 5.941, 8.991], [7.254, 4.334, 11.966], [9.658, 5.75, 9.93], [0.071, 2.704, 6.723], [8.96, 0.892, 5.746], [2.324, 4.001, 10.128], [1.039, 10.254, 11.877], [3.312, 1.289, 14.153], [9.897, 7.016, 10.996], [9.948, 10.167, 6.214], [8.339, 5.241, 7.55], [8.464, 3.611, 5.532], [7.513, 1.548, 9.121], [7.292, 9.832, 12.2], [2.824, 6.706, 13.662], [5.082, 9.947, 13.659], [4.161, 2.634, 6.716], [5.199, 0.071, 7.865], [8.218, 5.172, 5.931], [0.951, 0.298, 6.212], [2.693, 2.35, 6.044], [10.4, 7.28, 5.932], [2.547, 5.174, 7.475], [3.906, 0.121, 8.843], [10.322, 8.294, 9.996], [8.208, 7.57, 8.832], [5.4, 6.366, 7.398], [3.919, 6.022, 5.348], [6.625, 0.3, 8.573], [1.715, 1.569, 8.373], [3.34, 1.735, 10.719], [4.995, 1.237, 6.739], [9.597, 8.398, 8.562], [3.162, 4.442, 8.803], [3.12, 7.67, 7.276], [1.366, 6.71, 5.53], [6.401, 4.09, 10.626], [4.039, 4.513, 16.094], [1.61, 9.34, 22.467], [1.611, 5.842, 22.472], [5.789, 2.559, 13.685], [3.903, 4.196, 18.183], [1.608, 2.34, 22.468], [6.809, 6.14, 15.948], [8.144, 5.634, 17.54], [9.766, 4.895, 15.126], [5.194, 5.78, 18.828], [7.667, 3.966, 15.399], [8.094, 9.312, 18.552], [4.979, 7.206, 16.443], [4.015, 4.092, 20.458], [-0.113, 5.959, 18.838], [9.265, 4.098, 20.457], [2.761, 7.591, 22.043], [2.846, 9.155, 18.42], [1.079, 5.619, 15.494], [9.268, 7.59, 20.458], [2.945, 7.198, 11.121], [2.757, 0.59, 22.04], [6.536, 0.593, 20.655], [1.239, 9.334, 17.162], [0.175, 9.34, 20.938], [5.426, 5.842, 20.942], [4.214, 7.527, 18.311], [9.09, 7.514, 18.165], [9.262, 0.597, 20.455], [1.29, 4.092, 20.653], [9.301, 9.344, 22.406], [9.299, 2.345, 22.408], [7.424, 10.068, 15.006], [9.303, 5.842, 22.414], [0.092, 9.334, 18.859], [2.803, 6.237, 17.777], [9.273, 0.472, 18.424], [6.81, 9.788, 16.991], [6.54, 4.093, 20.652], [9.872, 3.485, 16.626], [2.19, 3.317, 17.974], [9.559, 4.049, 13.452], [4.011, 0.592, 20.458], [6.862, 5.842, 22.471], [4.052, 9.343, 22.416], [4.802, 2.364, 18.607], [1.006, 2.26, 16.858], [8.007, 0.592, 22.04], [2.468, 0.665, 16.881], [4.052, 5.84, 22.411], [8.011, 7.591, 22.042], [1.295, 7.591, 20.652], [2.758, 4.09, 22.042], [6.859, 2.344, 22.469], [6.542, 7.59, 20.654], [5.422, 2.343, 20.942], [6.861, 9.341, 22.468], [3.985, 0.45, 18.269], [-0.19, 2.271, 18.785], [5.423, 9.341, 20.943], [10.254, 8.025, 16.655], [4.97, 0.048, 16.523], [0.172, 2.342, 20.939], [2.499, 8.496, 15.753], [8.009, 4.093, 22.041], [1.286, 0.591, 20.651], [7.72, 3.167, 13.534], [0.174, 5.843, 20.942], [5.383, 9.398, 18.714], [2.818, 6.408, 15.705], [4.017, 7.598, 20.461], [4.049, 2.342, 22.41], [-0.035, 0.44, 16.764], [8.836, 8.191, 15.23], [3.692, 10.071, 15.091], [7.539, 7.896, 16.676], [5.609, 6.678, 11.521], [6.919, 8.168, 10.756], [1.218, 1.195, 12.607], [9.451, 4.334, 18.428], [4.591, 3.948, 14.223], [7.67, 1.069, 17.422], [9.945, 10.0, 11.937], [4.842, 1.134, 13.032], [8.039, 2.574, 16.482], [7.115, 6.358, 12.871], [8.448, 6.368, 14.7], [5.857, 5.394, 14.212]]}, "run_times": ["melt and quench of 2 cells with the learned potential PET-MAD, 64 runs (160 atoms): 2,253 to 5,041 s each on 4 vCPUs (AMD EPYC, Intel Xeon).", "r²SCAN relaxation, 128 runs (160 atoms): 98 to 742 s each on 16 vCPUs (AMD EPYC, Intel Xeon).", "HSE06 single point, 4 runs (160 atoms): 437 to 565 s each on 16 vCPUs (AMD EPYC)."]}